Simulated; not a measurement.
{"series": "Selective deposition: HfCl₄ [hafnium tetrachloride], after pyridine, on two surfaces. The first is bare Cu(111), and the second is each member in turn", "what_changes": "the second surface", "about": "These values are gathered from the members' own records, and the series may have further members that aren't given here. A pair of members is compared in the methods that have both. The methods disagree on it if two put it in opposite orders, each by more than any stated margin, and it's otherwise too close to tell if one is within that margin. Signs are counted likewise. A percentage is null where the mean size is within the margin. Agreement between methods doesn't show that they're right.", "quantities": [{"quantity": "the inhibitor's binding energy on the first clean surface less that on the second, in eV, which is negative where the first binds it more strongly", "methods_and_checks": ["Plane-wave PAW DFT, on periodic slabs. Learned potentials quenched any glass and proposed the poses and paths, and r²SCAN+rVV10 refined the lowest, so it gives the structures, bond lengths and charges. The other functionals' energies are single points on those structures, with hybrids only where the slab has a gap. A lower pose or path may exist, and only a few sorts of first reaction were searched. This method's transition states missed our check against measurements: r²SCAN+rVV10 put 18 of 19, mostly of small molecules on silicon and metals, lower against the gas than experiments do, and was off by 0.38 eV on average (76% of their mean size, or 3.7 decades in a rate at 250 °C), and rev-vdW-DF2 by 0.30 eV (59%). A second check judged r²SCAN+rVV10's mean errors by pass marks that we fixed beforehand. Its measurements are mostly of small molecules, and its desorptions mostly of weakly bound ones, near 200 K. The 55 free-energy barriers to desorption from metals were 22% off, mostly too high, which passes, but is no better than guessing one value for all (rev-vdW-DF2 was 30% off, mostly too low, and misses). Without Au and Ag r²SCAN+rVV10's error is 32%, which would miss. The 31 on bare oxides and graphite were 18% off, which passes (rev-vdW-DF2 was 29% off, and misses). The 20 prefactors of desorption were 1.5 decades off, mostly too high, which only just passes, but is no better than guessing one value for all. The 16 free-energy barriers to a first reaction on metals were 26% off, mostly too low, which misses (rev-vdW-DF2 was 26% off, mostly too low, and misses). The 14 free-energy barriers to a layer's decomposition on metals were 51% off, mostly too high, which misses, and is no better than guessing one value for all (rev-vdW-DF2 was 50% off, and misses). The worst was four times too high, in a perfect layer that left its fragments no free site, and 3 more layers gave no value. The 10 chances that a precursor reacts at a collision were 4.2 decades off, too high in 8, which misses, and is no better than guessing one value for all (rev-vdW-DF2 was 4.0 decades off, too high in 8, and misses). About half of those references are our estimates from the dose that saturates a face, whereas the calculation is for its best site. The 12 chances that H₂ or CH₄ reacts at a collision with a metal were 1.6 decades off, too high in 12, which passes (rev-vdW-DF2 was 1.0 decades off, too high in 10, and passes). The 43 full layers' densities were 27% off, which misses. On metals the outcome was right for 42 of 43 molecules that react on heating, and 18 of 27 that leave whole, which misses. Another 5 of its slowest cases hadn't ended. No rate was checked for a precursor of Mo, Ru or Hf, on a native oxide, or for any precursor on a layer. These are calculated steps on ideal slabs, and no forecast of whether or where a film grows, even where the methods agree. A rule that we built on such steps called 22 of 50 published cases of selective deposition rightly (44%), where always saying “no selectivity” gets 25."], "members": [{"member": "AlN(0001), with NH₂ on three in four of the top Al atoms and NH₃ on the rest", "r²SCAN+rVV10": -0.45, "rev-vdW-DF2": -0.33, "optB88-vdW": -0.24}, {"member": "amorphous Al₂O₃ with 7.2 OH per nm²", "note": "Its binding on Al₂O₃ has these doubts. One of the face's protons moved to, or well towards, another atom under the bound molecule. The binding includes that, and no barrier to it was searched for.", "r²SCAN+rVV10": 0.49, "rev-vdW-DF2": 0.56, "optB88-vdW": 0.64}, {"member": "amorphous HfO₂ with 6.7 OH per nm²", "r²SCAN+rVV10": 0.39, "rev-vdW-DF2": 0.42, "optB88-vdW": 0.56}, {"member": "amorphous SiO₂ with 4.1 OH per nm²", "r²SCAN+rVV10": 0.2, "rev-vdW-DF2": 0.37, "optB88-vdW": 0.48}, {"member": "amorphous Ta₂O₅ with 4.7 OH per nm²", "r²SCAN+rVV10": 0.47, "rev-vdW-DF2": 0.54, "optB88-vdW": 0.68}, {"member": "amorphous TiO₂ with 4.1 OH per nm²", "r²SCAN+rVV10": 0.41, "rev-vdW-DF2": 0.44, "optB88-vdW": 0.56}, {"member": "hydroxylated monoclinic ZrO₂(-111), with 4.5 bridging OH per nm²", "note": "Its binding on ZrO₂ has these doubts. The face has rearranged under the bound molecule, in that 1 of its Zr–O bonds parted. The binding includes that, and no barrier to it was searched for.", "r²SCAN+rVV10": 0.27, "rev-vdW-DF2": 0.35, "optB88-vdW": 0.41}, {"member": "methylated amorphous SiO₂ (a model of SiOCH), with 2.8 Si–CH₃ and 1.4 OH per nm²", "r²SCAN+rVV10": -0.14, "rev-vdW-DF2": 0.03, "optB88-vdW": 0.14}, {"member": "β-Si₃N₄(0001) with 6.0 OH and 6.0 NH per nm²", "r²SCAN+rVV10": -0.18, "rev-vdW-DF2": -0.01, "optB88-vdW": 0.04}], "agreement": {"margin": 0.05, "all methods": {"on_each_member's_sign": {"agree": 7, "disagree": 1, "too_close_to_tell": 1}, "on_each_pair's_order": {"agree": 31, "disagree": 1, "too_close_to_tell": 4}}, "rev-vdW-DF2 against r²SCAN+rVV10": {"on_each_member's_sign": {"agree": 7, "disagree": 0, "too_close_to_tell": 2}, "on_each_pair's_order": {"agree": 31, "disagree": 0, "too_close_to_tell": 5}, "mean_difference": 0.101, "mean_absolute_difference_as_percent_of_the_mean_size": 30.3, "mean_absolute_difference_in_changes_between_members_as_percent_of_their_mean_size": 17.6}, "optB88-vdW against r²SCAN+rVV10": {"on_each_member's_sign": {"agree": 7, "disagree": 1, "too_close_to_tell": 1}, "on_each_pair's_order": {"agree": 32, "disagree": 1, "too_close_to_tell": 3}, "mean_difference": 0.201, "mean_absolute_difference_as_percent_of_the_mean_size": 60.3, "mean_absolute_difference_in_changes_between_members_as_percent_of_their_mean_size": 16.1}}}]}